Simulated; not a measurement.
{"property": "binding energies and charge levels of a defect pair", "host": "zinc-blende GaAs", "formula": "GaAs", "space_group": "F-43m", "defect": "Ga on a site of As next to O on a site of As", "symbol": "Ga_As–O_As", "method": "The defects' values and the gaps are calculated by DFT, and not measured. The main ones are the hybrid HSE06's, with r²SCAN's beside them where those were obtained. The program is the DFT code, a plane-wave PAW code, at 420 eV, with one mean-value k-point in each supercell. In every functional the cell is held at r²SCAN's lattice, and the host's sites and the distances between them are r²SCAN's. At each charge r²SCAN relaxed many starts in the small cell (sites, bonds made or broken, spins and random moves), and the best of those in the main cell. HSE06 then relaxed the best few at the charges that might be stable, with further starts where a carrier might settle on one atom. In the main cell the lowest states' energies add r²SCAN's change from that k-point to a 2×2×2 mesh. Charged cells have Kumagai and Oba's correction (Phys. Rev. B 89, 195205), by our own code, with the static permittivity. Band edges are the perfect crystal's in the same functional, a hybrid's from a coarse mesh plus r²SCAN's change to a fine one, and they aren't shifted to the measured gap. As a check of the size, r²SCAN's lowest structures were relaxed again in the large cell. There is no spin–orbit coupling, dispersion term or vibrational energy. Each run's spin is collinear and fixed. Open shells with no net spin were tried only on dangling bonds in a covalent crystal, or where some moments had turned over by themselves. Holes on separate anions were mostly tried only with parallel spins, so their net spin is undecided.", "known_error": "Against 60 measured levels of pairs, most of them in Si and none a deep one in an oxide, this method's HSE06 missed by 0.09 eV on average and by at most 0.42, so close levels or spins may be in the wrong order, and 14 of the 60 came out metastable or at or beyond a band's edge. Against 18 measured binding energies HSE06 missed by 0.21 eV on average and by at most 0.74, nearly always binding too strongly. Other functionals' values weren't checked against measurements. Levels in wide-gap oxides and nitrides are probably less sure, since they move with the share of exact exchange. The large cell moved about 95% of r²SCAN's levels and bindings by 0.09 eV or less, though it tends to move a layered host's further. Searching 61 defects again, with three times the random moves, found a lower state in HSE06 for 5 of them, by 0.2 to 0.5 eV, and at 7 of 183 stable charges.", "definitions": "The two parts are nearest neighbours of their kinds of site, and an interstitial lies beside its partner or on an atom beside it. A binding energy is the separate parts' energy less the pair's, so it's positive where they attract. At a fixed charge the parts share it in the cheapest way that their counted states allow, which may leave a hole (h⁺) or an electron (e⁻) to the crystal. At a given Fermi level each has its own stable charge, and electrons come and go at that level. A neutral defect is the lowest of its neutral state and its charged ones with their carriers given to the crystal, at the band's edge or self-trapped. Each charge has the lowest sites, shape and spin that were found for it, so a level may join states on unlike sites. Levels are thermodynamic. Stable charges, structures and unlabelled values are HSE06's. A level at or just beyond an edge is of a localised state, and may lie inside the real gap, above all where HSE06's is too narrow. Another functional's values are for the same charges, from its own valence band, and may lie outside its own gap. They're left out where no such state was obtained in it, or its lowest isn't counted. A state isn't counted if a carrier has over 30% of its weight spread on the far half of the atoms, so shallow, hydrogen-like levels are missing, and such a donor or acceptor shows as charged across the gap. Nor is one in which the host breaks down at an extreme charge, by joining its anions with more holes than the parts bring or by further atoms leaving their sites, though most that have a milder charge's shape do count, as do most pairs with v_O at +2. Such states weren't searched in full. A state's energy is its cell's less the perfect cell's, with its electrons exchanged at the valence band's top and no reservoir for its atoms. Its nearest atoms are in Å from its middle. An atom's moment is the spin in its share of the cell, which can be a neighbour's dangling bond's. A small v is a vacancy.", "notes_with_values_in_HSE06_unless_they_name_another_method": ["Some of these results are doubtful; see the notes after them."], "band_gap_eV": {"HSE06": 1.35, "r2SCAN": 0.96}, "binding_energies": {"at_fixed_charge": [{"reaction": "Ga_As(0) + O_As(+1) → Ga_As–O_As(+1)", "binding_eV": {"HSE06": 0.48, "r2SCAN": 0.42, "r2SCAN_in_the_large_cell": 0.43}}, {"reaction": "Ga_As(-1) + O_As(+1) → Ga_As–O_As(0)", "binding_eV": {"HSE06": 0.62, "r2SCAN": 0.59, "r2SCAN_in_the_large_cell": 0.58}}, {"reaction": "Ga_As(-2) + O_As(+1) → Ga_As–O_As(-1)", "binding_eV": {"HSE06": 0.85, "r2SCAN": 0.82, "r2SCAN_in_the_large_cell": 0.82}}], "by_fermi_level_in_HSE06": [{"fermi_level": "the valence band's top", "reaction": "Ga_As(+1) + O_As(+1) + e⁻ → Ga_As–O_As(+1)", "binding_eV": {"HSE06": 0.28}}, {"fermi_level": "mid-gap", "reaction": "Ga_As(-1) + O_As(+1) + e⁻ → Ga_As–O_As(-1)", "binding_eV": {"HSE06": 0.81}}, {"fermi_level": "the conduction band's bottom", "reaction": "Ga_As(-2) + O_As(-1) → Ga_As–O_As(-1) + 2 e⁻", "binding_eV": {"HSE06": 0.1}}], "between_neutral_defects_in_HSE06": {"binding_eV": {"HSE06": 1.23}, "with_their_carriers_in_the_crystal": []}, "further_apart_in_r2SCAN": {"charge": -1, "about": "Some pairings beyond nearest neighbours, on the nearest pair's kinds of site, each relaxed once at its spin, with no search. A negative energy means that it's bound more strongly.", "pairings": [{"sites_apart_Å": 5.67, "energy_above_the_nearest_pair_eV": {"r2SCAN": 0.42}}]}}, "stable_charges_in_HSE06": [1, 0, -1], "charge_transition_levels": [{"transition": "(+1/0)", "above_valence_band_eV": {"HSE06": 0.29, "r2SCAN": 0.09, "r2SCAN_in_the_large_cell": 0.09}, "below_conduction_band_in_HSE06_eV": 1.06}, {"transition": "(0/-1)", "above_valence_band_eV": {"HSE06": 0.49, "r2SCAN": 0.3, "r2SCAN_in_the_large_cell": 0.3}, "below_conduction_band_in_HSE06_eV": 0.86}], "levels_at_or_just_beyond_an_edge_in_HSE06": [{"transition": "(+2/+1)", "above_valence_band_eV": {"HSE06": -0.09, "r2SCAN": -0.23, "r2SCAN_in_the_large_cell": -0.22}, "below_conduction_band_in_HSE06_eV": 1.44}, {"transition": "(-1/-3)", "above_valence_band_eV": {"HSE06": 1.43, "r2SCAN": 1.17, "r2SCAN_in_the_large_cell": 1.18}, "below_conduction_band_in_HSE06_eV": -0.08}], "parts_alone": {"Ga_As": {"stable_charges_in_HSE06": [1, 0, -1, -2], "charge_transition_levels": [{"transition": "(+1/0)", "above_valence_band_eV": {"HSE06": 0.2, "r2SCAN": 0.0, "r2SCAN_in_the_large_cell": 0.04}, "below_conduction_band_in_HSE06_eV": 1.15}, {"transition": "(0/-1)", "above_valence_band_eV": {"HSE06": 0.44, "r2SCAN": 0.26, "r2SCAN_in_the_large_cell": 0.23}, "below_conduction_band_in_HSE06_eV": 0.91}, {"transition": "(-1/-2)", "above_valence_band_eV": {"HSE06": 0.71, "r2SCAN": 0.53, "r2SCAN_in_the_large_cell": 0.54}, "below_conduction_band_in_HSE06_eV": 0.63}]}, "O_As": {"stable_charges_in_HSE06": [1, -1], "charge_transition_levels": [{"transition": "(+1/-1)", "above_valence_band_eV": {"HSE06": 0.97, "r2SCAN": 0.73, "r2SCAN_in_the_large_cell": 0.72}, "below_conduction_band_in_HSE06_eV": 0.38}], "levels_of_metastable_charges_between": [{"transition": "(+1/0)", "above_valence_band_eV": {"HSE06": 1.04, "r2SCAN": 0.76, "r2SCAN_in_the_large_cell": 0.76}, "below_conduction_band_in_HSE06_eV": 0.31}, {"transition": "(0/-1)", "above_valence_band_eV": {"HSE06": 0.9, "r2SCAN": 0.7, "r2SCAN_in_the_large_cell": 0.69}, "below_conduction_band_in_HSE06_eV": 0.44}]}}, "states": [{"method": "HSE06, with r²SCAN's change to the finer mesh in its energy", "charge": 3, "stable_for_fermi_levels_eV": null, "net_spin_μB": 0, "structure": "One Ga lies between the sites, with 3 Ga at 2.44 to 2.70 Å and 1 As at 3.07 Å. One O lies 0.62 Å from a 4-fold site of As, with 3 Ga at 1.95 to 1.97 Å. A 4-fold site of As is empty, 1.08 Å from the Ga and 4.33 Å from the O. Those two atoms are 3.52 Å apart.", "energy_eV": {"HSE06": 5368.118}, "of_which_Kumagai_Oba_correction_eV": 0.536}, {"method": "HSE06, with r²SCAN's change to the finer mesh in its energy", "charge": 2, "stable_for_fermi_levels_eV": null, "net_spin_μB": 1, "structure": "One Ga lies 0.72 Å from a 4-fold site of As, with 3 Ga at 2.42 to 2.51 Å. One O lies 0.58 Å from a 4-fold site of As, with 3 Ga at 1.96 to 1.99 Å. Those two atoms are 3.68 Å apart. Its largest moments, in μB, are 0.22 on Ga, 0.15 on Ga and 0.11 on Ga.", "energy_eV": {"HSE06": 5367.866}, "of_which_Kumagai_Oba_correction_eV": 0.189}, {"method": "HSE06, with r²SCAN's change to the finer mesh in its energy", "charge": 1, "stable_for_fermi_levels_eV": [0.0, 0.29], "net_spin_μB": 0, "structure": "One Ga lies 0.38 Å from a 4-fold site of As, with 4 Ga at 2.39 to 2.69 Å. One O lies 0.56 Å from a 4-fold site of As, with 3 Ga at 1.96 to 1.98 Å. Those two atoms are 3.88 Å apart.", "energy_eV": {"HSE06": 5367.772}, "of_which_Kumagai_Oba_correction_eV": 0.016, "nearest_atoms": ["Ga -1.16 1.54 -0.20", "O 1.16 -1.54 0.20", "Ga 2.54 -2.49 1.22", "Ga 0.09 -2.44 -1.20", "Ga 0.10 -0.11 1.07", "Ga -0.01 3.21 -1.48", "Ga -3.10 0.31 -1.38", "Ga -2.97 2.99 1.16"], "next_state_found": {"method": "HSE06, with r²SCAN's change to the finer mesh in its energy", "higher_by_eV": {"HSE06": 0.09}, "net_spin_μB": 2, "structure": "One Ga lies on a 4-fold site of As, with 4 Ga at 2.44 to 2.55 Å. One O lies 0.53 Å from a 4-fold site of As, with 3 Ga at 1.97 to 2.01 Å. Those two atoms are 3.95 Å apart. Its largest moments, in μB, are 0.50 on Ga, 0.22 on Ga, 0.20 on Ga and 0.14 on Ga."}}, {"method": "HSE06, with r²SCAN's change to the finer mesh in its energy", "charge": 0, "stable_for_fermi_levels_eV": [0.29, 0.49], "net_spin_μB": 1, "structure": "One Ga lies on a 4-fold site of As, with 4 Ga at 2.38 to 2.50 Å. One O lies 0.54 Å from a 4-fold site of As, with 3 Ga at 1.96 to 2.02 Å. Those two atoms are 3.97 Å apart. Its largest moments, in μB, are 0.25 on Ga and 0.19 on Ga.", "energy_eV": {"HSE06": 5368.06}, "of_which_Kumagai_Oba_correction_eV": 0, "nearest_atoms": ["Ga -1.21 1.57 -0.15", "O 1.21 -1.57 0.15", "Ga 2.59 -2.51 1.19", "Ga 0.15 -2.48 -1.25", "Ga 0.13 -0.10 1.03", "Ga 0.02 3.11 -1.49", "Ga -2.78 2.94 1.21", "Ga -2.89 0.25 -1.47"], "next_state_found": {"method": "HSE06, with r²SCAN's change to the finer mesh in its energy", "higher_by_eV": {"HSE06": 0.03}, "net_spin_μB": 1, "structure": "One Ga lies on a 4-fold site of As, with 4 Ga at 2.36 to 2.45 Å. One O lies 0.53 Å from a 4-fold site of As, with 3 Ga at 2.00 to 2.01 Å. Those two atoms are 4.47 Å apart. Its largest moments, in μB, are 0.24 on Ga, 0.14 on Ga and 0.14 on Ga."}}, {"method": "HSE06, with r²SCAN's change to the finer mesh in its energy", "charge": -1, "stable_for_fermi_levels_eV": [0.49, 1.35], "net_spin_μB": 0, "structure": "One Ga lies on a 4-fold site of As, with 4 Ga at 2.35 to 2.42 Å. One O lies 0.54 Å from a 4-fold site of As, with 3 Ga at 2.00 to 2.01 Å. Those two atoms are 4.47 Å apart.", "energy_eV": {"HSE06": 5368.547}, "of_which_Kumagai_Oba_correction_eV": 0.144, "nearest_atoms": ["Ga -1.58 -0.10 -1.58", "O 1.58 0.10 1.58", "Ga 2.56 -1.33 2.56", "Ga 2.55 1.10 0.12", "Ga 0.12 1.10 2.55", "Ga -0.40 -1.77 -0.40", "Ga -2.96 1.17 -0.15", "Ga -0.15 1.17 -2.96", "Ga -2.89 -1.65 -2.89"], "next_state_found": {"method": "HSE06, with r²SCAN's change to the finer mesh in its energy", "higher_by_eV": {"HSE06": 0.13}, "net_spin_μB": 0, "structure": "One Ga lies on a 4-fold site of As, with 4 Ga at 2.37 to 2.42 Å. One O lies 0.52 Å from a 4-fold site of As, with 3 Ga at 1.95 to 2.07 Å. Those two atoms are 3.99 Å apart."}}, {"method": "HSE06, with r²SCAN's change to the finer mesh in its energy", "charge": -2, "stable_for_fermi_levels_eV": null, "net_spin_μB": 1, "structure": "One Ga lies on a 4-fold site of As, with 4 Ga at 2.37 to 2.42 Å. One O lies 0.65 Å from a 4-fold site of As, with 3 Ga at 1.94 to 2.05 Å. Those two atoms are 4.01 Å apart. Its largest moments, in μB, are 0.41 on Ga.", "energy_eV": {"HSE06": 5370.154}, "of_which_Kumagai_Oba_correction_eV": 0.453}, {"method": "HSE06, with r²SCAN's change to the finer mesh in its energy", "charge": -3, "stable_for_fermi_levels_eV": null, "net_spin_μB": 0, "structure": "One O lies 0.83 Å from a 4-fold site of As, with 3 Ga at 1.92 to 2.07 Å. One Ga lies between the sites, with 1 O at 2.07 Å, 1 Ga at 2.56 Å and 3 As at 2.64 to 3.23 Å. One Ga lies on a 4-fold site of As, with 4 Ga at 2.38 to 2.42 Å. A 4-fold site of Ga is empty, 2.68 Å from the O, 1.26 Å from the Ga and 5.90 Å from the Ga.", "energy_eV": {"HSE06": 5371.397}, "of_which_Kumagai_Oba_correction_eV": 0.901}], "search": {"charges_tried": [-5, -4, -3, -2, -1, 0, 1, 2, 3, 4, 5], "r2SCAN_relaxations_in_the_small_cell": 605, "r2SCAN_relaxations_in_the_main_cell": 84, "HSE06_relaxations": 27}, "host_crystal": {"lattice": "relaxed in r²SCAN", "primitive_cell_Å": ["2.8335 -2.8335 0.0000", "-2.8335 0.0000 -2.8333", "2.8335 2.8335 0.0000"], "atoms_Å": ["Ga 0.0000 0.0000 0.0000", "As 1.4167 -1.4167 -1.4167"], "static_permittivity_in_r2SCAN_xx_yy_zz": [13.6, 13.6, 13.6], "supercells": {"small": {"atoms": 64, "nearest_image_Å": 11.3}, "main": {"atoms": 216, "nearest_image_Å": 17.0, "matrix": [[3, 6, 3], [3, 0, 3], [3, 0, -3]], "k_point": [0.23, -0.23, -0.25]}, "large": {"atoms": 440, "nearest_image_Å": 23.7}}}, "notes_on_the_results": {"notes_with_values_in_HSE06_unless_they_name_another_method": ["Ga_As–O_As(+1) has another spin within 0.1 eV, so its spin is undecided.", "Ga_As–O_As(-3) has more of the host's atoms off their sites than at -1, so its further carriers may be held by the rearranged host as much as by the defect.", "Ga_As(+1) has another spin within 0.1 eV, so its spin is undecided.", "Ga_As(0) has another spin within 0.1 eV, so its spin is undecided.", "O_As(-1) has more of the host's atoms off their sites than at +1, so its further carriers may be held by the rearranged host as much as by the defect."]}, "run_times": ["search of many r²SCAN relaxations, four at a time, in the small cell, 15 runs (64 atoms): 1,237 to 2,534 s each on 16 vCPUs (AMD EPYC).", "r²SCAN relaxation, in the main cell: 72 s on 32 vCPUs (AMD EPYC).", "r²SCAN relaxation, in the main cell, 85 runs: 6 to 30 s each on one H100.", "HSE06 band edges, in the primitive cell (2 atoms): 15 s on 32 vCPUs (AMD EPYC).", "r²SCAN band edges, in the primitive cell, 2 runs (2 atoms): 6 to 25 s each on 32 vCPUs (AMD EPYC).", "HSE06 relaxation, in the main cell, 28 runs: 16 to 73 s each on one H100.", "r²SCAN single point, in the main cell on 2×2×2 k-points: 273 s on 32 vCPUs (AMD EPYC).", "r²SCAN single point, in the main cell on 2×2×2 k-points, 43 runs: 10 to 20 s each on one H100.", "r²SCAN single point, in the main cell, 18 runs: 5 to 8 s each on one H100.", "r²SCAN relaxation, in the large cell, 6 runs: 14 to 44 s each on one H100."]}